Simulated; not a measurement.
{"formula": "Pd15Sn4Sb", "space_group": "P4/mmm", "property": "plasma frequency and Fermi velocity", "method": {"name": "r²SCAN", "program": "The DFT code and BoltzTraP2 26.3.1", "known_error": "In our tests on 28 metals, its plasma frequencies missed the measured ones by 13% in the median and were mostly too high, most of all in the magnets Fe and FeSn, at 1.7 and 2.6 times the measured."}, "notes": ["BoltzTraP2 interpolated the bands from 1143 irreducible k-points. The sums over the Fermi surface are at 300 K, without spin–orbit coupling. The plasma frequency is Drude's, unscreened. All electrons are taken to have one mean free path λ, which isn't calculated. Correlations that make electrons heavier are left out."], "structure": {"cell": {"a": 4.005, "c": 20.022}, "sites": [["Pd", "1a", 0, 0, 0], ["Pd", "2e", 0, 0.5, 0.5], ["Pd", "2g", 0, 0, 0.1993], ["Pd", "2g", 0, 0, 0.3998], ["Pd", "4i", 0, 0.5, 0.1], ["Pd", "4i", 0, 0.5, 0.3], ["Sn", "2h", 0.5, 0.5, 0.202], ["Sn", "2h", 0.5, 0.5, 0.4006], ["Sb", "1c", 0.5, 0.5, 0]], "relaxed_in": "r²SCAN", "starting_structure": "a calculated one from the Alexandria database"}, "values": {"plasma_frequency_eV": 2.33, "rms_fermi_velocity_1e5_m_per_s": 4.33, "resistivity_times_mean_free_path_1e-16_ohm_m2": 41.1, "lowest_plasma_frequency_eV": 1.89, "highest_plasma_frequency_eV": 2.52, "resistivity_times_mean_free_path_along_best_axis_1e-16_ohm_m2": 35.2, "resistivity_times_mean_free_path_along_worst_axis_1e-16_ohm_m2": 61.8}, "ground_state": {"method": "r²SCAN", "program": "dft", "energy_above_hull_meV_per_atom": 7, "magnetic_order": "none"}, "notes_on_the_results": {"notes": ["The plasma frequency is 2.52 eV in the ab plane and 1.89 along c, with a root mean square of 2.33. On their own k-mesh, these sums have 0.18 states per eV and atom at the Fermi level.", "The resistivity times λ is 35.2 × 10⁻¹⁶ Ω m² in the ab plane and 61.8 along c, with a harmonic mean of 41.1."]}, "run_times": {"this_property": ["r²SCAN single point with band energies, 11 runs (20 atoms, 144 k-points): from 17 s (bands at 40 k-points) to 1.9 min (bands at 320 k-points) on 16 vCPUs (Intel Xeon), summing to 12 min.", "BoltzTraP2, band interpolation and Boltzmann transport, 5 runs (20 atoms): from 3 s (12 bands, 40 irreducible k-points) to 10 s (12 bands, 1,143 irreducible k-points) on 4 vCPUs (AMD EPYC), summing to 23 s.", "Together these used 3.3 vCPU-hours."]}}